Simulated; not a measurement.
{"formula": "LaVO4", "space_group": "P2_1/c", "property": "surface energy and band edges", "of": {"face": "(0 1 1)", "termination": "O, with O at 0.72 Å and LaV at 1.15 Å beneath it as cut"}, "method": {"name": "r²SCAN on a slab", "program": "dft", "known_error": "In our r²SCAN tests on ten faces, ionisation energies were 0.8 eV too low on average and up to 1.7 (MgO and ZnO), and seven faces' affinities 0.4 eV off on average and up to 1.2; the surface energy is untested."}, "notes": ["The band edges are the crystal's own, and leave out the face's states in the gap.", "The cut isn't flat, but goes round some atoms.", "The cut breaks 11.9 La–O (2.50 to 2.67 Å) bonds per nm², for the two new faces together.", "The slab is bare and stoichiometric. A learned potential (PET-OMat) chose its cut and starting positions, from which r²SCAN relaxed it, with its middle held. A reconstruction may have been missed.", "The remaining notes are on the crystal's structure and ground state.", "A real form can lie above another if it is made at high pressure or temperature. DFT can also misrank two forms, as r²SCAN puts rutile above anatase, and hcp Co above bcc.", "In our tests on thirteen oxides of pentavalent V, the gap in r²SCAN was from 13% narrower than the measured one to 30% wider, and more often wider."], "caution": "The crystal's structure or ground state is in some doubt; see the notes after the results.", "structure": {"cell": {"a": 6.724, "b": 7.29, "c": 8.4, "beta": 125.73}, "sites": [["La", "4e", 0.1756, 0.1564, 0.2781], ["V", "4e", 0.3138, 0.6649, 0.1988], ["O", "4e", 0.1116, 0.6562, 0.6141], ["O", "4e", 0.1814, 0.0016, 0.7541], ["O", "4e", 0.3424, 0.6054, 0.0181], ["O", "4e", 0.391, 0.2202, 0.1183]], "relaxed_in": "r²SCAN", "starting_structure": "a measured one from the Crystallography Open Database", "slab": {"atoms": 120, "thickness_A": 24.9, "surface_cell": {"a": 6.72, "b": 10.15, "gamma": 79.7}}}, "values": {"surface_energy_J_per_m2": 0.54, "ionisation_energy_eV": 7.51, "electron_affinity_eV": 3.57, "gap_at_face_eV": 3.78, "filled_surface_states_above_valence_top_eV": 0.15, "tensile_surface_stress_averaged_over_directions_N_per_m": 1.3, "outer_atoms_move_out_from_slab_middle_A": {"O": -0.06}}, "ground_state": {"method": "r²SCAN", "program": "dft", "energy_above_hull_meV_per_atom": 10, "magnetic_order": "none"}, "notes_on_the_results": {"notes": ["A calculation of the band edges in HSE06 failed.", "The remaining notes are on the crystal's structure and ground state.", "The crystal lies 10 meV per atom above another structure of this formula, one from the Materials Project in space group I4_1/amd."]}, "run_times": {"this_property": ["The learned potential PET-OMat, first guess at the structure, which DFT may not use (24 atoms): 11 s on 4 vCPUs (AMD EPYC).", "The learned potential PET-OMat, screening and relaxations of candidate slabs, 3 runs (at most 128 atoms): from 2.4 min (1 face) to 11 min (16 faces) on 16 vCPUs (AMD EPYC), summing to 18 min.", "r²SCAN relaxation in a fixed cell, 6 runs (cell with vacuum): from 30 s (48 atoms, 9 k-points, 8 steps) to 2.3 min (192 atoms, 3 k-points, 7 steps) on 16 vCPUs (AMD EPYC), summing to 6.6 min.", "r²SCAN single point, 9 runs (cell with vacuum): from 9 s (48 atoms, 4 k-points) to 1.9 min (192 atoms, 6 k-points) on 16 vCPUs (AMD EPYC), summing to 5.6 min.", "r²SCAN single point, 3 runs (24 atoms): from 11 s (30 k-points) to 28 s (66 k-points) on 4 vCPUs (AMD EPYC), summing to 56 s.", "r²SCAN single point with band energies, 3 runs (cell with vacuum): from 51 s (72 atoms, 9 k-points, bands at 20 k-points) to 4.7 min (192 atoms, 6 k-points, bands at 10 k-points) on 16 vCPUs (AMD EPYC), summing to 7.1 min.", "r²SCAN single point with band energies, 2 runs (24 atoms, bands at 1 k-point): 11 s (20 k-points) and 12 s (3×3×3 k-mesh) on 4 vCPUs (AMD EPYC).", "HSE06 single point with band energies (24 atoms, 20 k-points, bands at 3 k-points): 29 s on 16 vCPUs (AMD EPYC).", "HSE06 single point, unfinished (72 atoms, 4 k-points, cell with vacuum): 5.0 h on 16 vCPUs (AMD EPYC).", "HSE06 single point (48 atoms, 4 k-points, cell with vacuum): 20 min on 16 vCPUs (AMD EPYC).", "HSE06 single point (120 atoms, 2 k-points, cell with vacuum): 61 min on 32 vCPUs (AMD EPYC).", "Together these used 128 vCPU-hours.", "These runs were for 3 cuts of its faces together."]}}